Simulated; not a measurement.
{"formula": "BaSr11Al4O16F4", "space_group": "P422", "property": "Raman spectrum", "method": {"name": "harmonic modes at Γ, from force constants, Born charges and Raman tensors by perturbation theory in r²SCAN, with Placzek's formula for a powder's areas at 532 nm and 300 K, off resonance", "program": "The DFT code, with our own scripts for the modes, their symmetries and their areas", "known_error": "In our tests on 40 insulators, half of 110 measured Raman lines were met within 1.4%, and nine in ten within 7%; the line of largest area was the one that is measured strongest in 8 of 10 crystals (whose spectra we took from memory), and no efficiency was set against a measured one."}, "notes": ["Strongest means of largest area. Widths aren't calculated, and a narrow line may stand taller.", "Only a few kinds of bond are examined in naming a mode's motion, so it may also stretch others.", "Stability away from Γ wasn't calculated.", "The remaining notes are on the crystal's structure and ground state.", "The gap in r²SCAN is typically 20 to 30% too narrow, by our tests."], "structure": {"cell": {"a": 6.794, "c": 11.163}, "sites": [["Ba", "1a", 0, 0, 0], ["Sr", "1b", 0, 0, 0.5], ["Sr", "1c", 0.5, 0.5, 0], ["Sr", "1d", 0.5, 0.5, 0.5], ["Sr", "8p", 0.1689, 0.3327, 0.2513], ["Al", "2e", 0.5, 0, 0], ["Al", "2f", 0.5, 0, 0.5], ["O", "8p", 0.1423, 0.3586, 0.6015], ["O", "8p", 0.1447, 0.3625, 0.8972], ["F", "2g", 0, 0, 0.2566], ["F", "2h", 0.5, 0.5, 0.2535]], "relaxed_in": "r²SCAN", "starting_structure": "a calculated one from the Materials Project"}, "values": {"lines_allowed_by_symmetry": 60, "strongest_line_cm-1": 687, "strongest_line_percent_of_area": 24, "strongest_line_efficiency_1e-9_per_cm_per_sr": 13, "total_efficiency_1e-9_per_cm_per_sr": 56, "lines": [{"frequency_cm-1": 73, "symmetry": "E", "area_percent_of_strongest": 2, "kinetic_energy_and_motion": "Sr 96%"}, {"frequency_cm-1": 75, "symmetry": "E", "area_percent_of_strongest": "<1", "kinetic_energy_and_motion": "Sr 87%"}, {"frequency_cm-1": 83, "symmetry": "E", "area_percent_of_strongest": "<1", "kinetic_energy_and_motion": "Sr 83%"}, {"frequency_cm-1": 95, "symmetry": "E", "area_percent_of_strongest": "<1", "kinetic_energy_and_motion": "Ba 58%, Sr 32%"}, {"frequency_cm-1": 99, "symmetry": "E", "area_percent_of_strongest": "<1", "kinetic_energy_and_motion": "Sr 85%"}, {"frequency_cm-1": 120, "symmetry": "B2", "area_percent_of_strongest": "<1", "kinetic_energy_and_motion": "Sr 73%, O 27%"}, {"frequency_cm-1": 121, "symmetry": "E", "area_percent_of_strongest": 6, "kinetic_energy_and_motion": "Sr 73%"}, {"frequency_cm-1": 127, "symmetry": "B1", "area_percent_of_strongest": 3, "kinetic_energy_and_motion": "Sr 100%"}, {"frequency_cm-1": 132, "symmetry": "B2", "area_percent_of_strongest": "<1", "kinetic_energy_and_motion": "O 70%, Sr 30%; turns AlO₄ groups"}, {"frequency_cm-1": 137, "symmetry": "B2", "area_percent_of_strongest": "<1", "kinetic_energy_and_motion": "Sr 84%, O 15%"}, {"frequency_cm-1": 138, "symmetry": "E", "area_percent_of_strongest": "<1", "kinetic_energy_and_motion": "Sr 89%"}, {"frequency_cm-1": 139, "symmetry": "A1", "area_percent_of_strongest": "<1", "kinetic_energy_and_motion": "F 62%, Sr 32%"}, {"frequency_cm-1": 143, "symmetry": "B1", "area_percent_of_strongest": "<1", "kinetic_energy_and_motion": "Sr 100%"}, {"frequency_cm-1": 159, "symmetry": "E", "area_percent_of_strongest": 8, "kinetic_energy_and_motion": "O 81%; shifts AlO₄ groups"}, {"frequency_cm-1": 161, "symmetry": "B2", "area_percent_of_strongest": "<1", "kinetic_energy_and_motion": "O 88%; turns AlO₄ groups"}, {"frequency_cm-1": 163, "symmetry": "A1", "area_percent_of_strongest": "<1", "kinetic_energy_and_motion": "F 59%, Sr 32%"}, {"frequency_cm-1": 167, "symmetry": "A1", "area_percent_of_strongest": 4, "kinetic_energy_and_motion": "Sr 99%"}, {"frequency_cm-1": 173, "symmetry": "E", "area_percent_of_strongest": 4, "kinetic_energy_and_motion": "Sr 60%, O 25%"}, {"frequency_cm-1": 176, "symmetry": "E", "area_percent_of_strongest": "<1", "kinetic_energy_and_motion": "Sr 87%"}, {"frequency_cm-1": 179, "symmetry": "E", "area_percent_of_strongest": 11, "kinetic_energy_and_motion": "O 64%, Sr 24%"}, {"frequency_cm-1": 183, "symmetry": "E", "area_percent_of_strongest": 17, "kinetic_energy_and_motion": "O 57%, Sr 34%"}, {"frequency_cm-1": 185, "symmetry": "E", "area_percent_of_strongest": 9, "kinetic_energy_and_motion": "O 65%, Sr 24%"}, {"frequency_cm-1": 191, "symmetry": "E", "area_percent_of_strongest": "<1", "kinetic_energy_and_motion": "O 62%, Sr 24%"}, {"frequency_cm-1": 191, "symmetry": "A1", "area_percent_of_strongest": "<1", "kinetic_energy_and_motion": "Sr 95%"}, {"frequency_cm-1": 197, "symmetry": "B2", "area_percent_of_strongest": "<1", "kinetic_energy_and_motion": "Sr 82%"}, {"frequency_cm-1": 211, "symmetry": "E", "area_percent_of_strongest": 15, "kinetic_energy_and_motion": "O 79%"}, {"frequency_cm-1": 221, "symmetry": "B1", "area_percent_of_strongest": "<1", "kinetic_energy_and_motion": "Sr 97%"}, {"frequency_cm-1": 235, "symmetry": "A1", "area_percent_of_strongest": "<1", "kinetic_energy_and_motion": "F 62%, Sr 29%"}, {"frequency_cm-1": 238, "symmetry": "B1", "area_percent_of_strongest": "<1", "kinetic_energy_and_motion": "O 100%; bends AlO₄ groups"}, {"frequency_cm-1": 244, "symmetry": "E", "area_percent_of_strongest": 20, "kinetic_energy_and_motion": "O 84%; turns AlO₄ groups"}, {"frequency_cm-1": 250, "symmetry": "B1", "area_percent_of_strongest": 16, "kinetic_energy_and_motion": "O 99%; bends AlO₄ groups"}, {"frequency_cm-1": 254, "symmetry": "E", "area_percent_of_strongest": "<1", "kinetic_energy_and_motion": "O 81%; turns AlO₄ groups"}, {"frequency_cm-1": 257, "symmetry": "B2", "area_percent_of_strongest": 1, "kinetic_energy_and_motion": "O 74%, Al 25%; shifts AlO₄ groups"}, {"frequency_cm-1": 286, "symmetry": "B2", "area_percent_of_strongest": 65, "kinetic_energy_and_motion": "O 65%, Al 20%; shifts AlO₄ groups"}, {"frequency_cm-1": 287, "symmetry": "E", "area_percent_of_strongest": "<1", "kinetic_energy_and_motion": "F 94%"}, {"frequency_cm-1": 291, "symmetry": "E", "area_percent_of_strongest": "<1", "kinetic_energy_and_motion": "F 94%"}, {"frequency_cm-1": 305, "symmetry": "E", "area_percent_of_strongest": "<1", "kinetic_energy_and_motion": "F 84%"}, {"frequency_cm-1": 314, "symmetry": "B1", "area_percent_of_strongest": "<1", "kinetic_energy_and_motion": "O 100%; bends AlO₄ groups"}, {"frequency_cm-1": 325, "symmetry": "E", "area_percent_of_strongest": "<1", "kinetic_energy_and_motion": "F 76%, O 17%"}, {"frequency_cm-1": 344, "symmetry": "A1", "area_percent_of_strongest": "<1", "kinetic_energy_and_motion": "O 92%; bends AlO₄ groups"}, {"frequency_cm-1": 353, "symmetry": "A1", "area_percent_of_strongest": 3, "kinetic_energy_and_motion": "O 89%; bends AlO₄ groups"}, {"frequency_cm-1": 358, "symmetry": "B1", "area_percent_of_strongest": "<1", "kinetic_energy_and_motion": "O 98%; bends AlO₄ groups"}, {"frequency_cm-1": 404, "symmetry": "E", "area_percent_of_strongest": "<1", "kinetic_energy_and_motion": "O 62%, Al 37%; bends AlO₄ groups"}, {"frequency_cm-1": 419, "symmetry": "A1", "area_percent_of_strongest": 12, "kinetic_energy_and_motion": "O 99%; bends AlO₄ groups"}, {"frequency_cm-1": 426, "symmetry": "E", "area_percent_of_strongest": 13, "kinetic_energy_and_motion": "O 73%, Al 22%; bends AlO₄ groups"}, {"frequency_cm-1": 428, "symmetry": "A1", "area_percent_of_strongest": "<1", "kinetic_energy_and_motion": "O 92%; bends AlO₄ groups"}, {"frequency_cm-1": 430, "symmetry": "E", "area_percent_of_strongest": 1, "kinetic_energy_and_motion": "O 57%, Al 37%; bends AlO₄ groups"}, {"frequency_cm-1": 432, "symmetry": "E", "area_percent_of_strongest": 14, "kinetic_energy_and_motion": "O 75%, Al 20%; bends AlO₄ groups"}, {"frequency_cm-1": 456, "symmetry": "B2", "area_percent_of_strongest": "<1", "kinetic_energy_and_motion": "O 71%, Al 29%; bends AlO₄ groups"}, {"frequency_cm-1": 493, "symmetry": "B2", "area_percent_of_strongest": 8, "kinetic_energy_and_motion": "O 69%, Al 28%; bends AlO₄ groups"}, {"frequency_cm-1": 679, "symmetry": "E", "area_percent_of_strongest": 4, "kinetic_energy_and_motion": "O 60%, Al 39%; stretches Al–O antisymmetrically"}, {"frequency_cm-1": 687, "symmetry": "A1", "area_percent_of_strongest": 100, "kinetic_energy_and_motion": "O 100%; stretches Al–O symmetrically"}, {"frequency_cm-1": 690, "symmetry": "B1", "area_percent_of_strongest": "<1", "kinetic_energy_and_motion": "O 100%; stretches Al–O symmetrically"}, {"frequency_cm-1": 692, "symmetry": "E", "area_percent_of_strongest": 31, "kinetic_energy_and_motion": "O 56%, Al 44%; stretches Al–O antisymmetrically"}, {"frequency_cm-1": 698, "symmetry": "A1", "area_percent_of_strongest": 21, "kinetic_energy_and_motion": "O 99%; stretches Al–O symmetrically"}, {"frequency_cm-1": 704, "symmetry": "E", "area_percent_of_strongest": "<1", "kinetic_energy_and_motion": "O 64%, Al 35%; stretches Al–O antisymmetrically"}, {"frequency_cm-1": 711, "symmetry": "B1", "area_percent_of_strongest": "<1", "kinetic_energy_and_motion": "O 99%; stretches Al–O symmetrically"}, {"frequency_cm-1": 723, "symmetry": "E", "area_percent_of_strongest": 2, "kinetic_energy_and_motion": "O 58%, Al 41%; stretches Al–O antisymmetrically"}, {"frequency_cm-1": 732, "symmetry": "B2", "area_percent_of_strongest": 2, "kinetic_energy_and_motion": "O 55%, Al 45%; stretches Al–O antisymmetrically"}, {"frequency_cm-1": 745, "symmetry": "B2", "area_percent_of_strongest": 24, "kinetic_energy_and_motion": "O 57%, Al 43%; stretches Al–O antisymmetrically"}], "optical_modes_by_where_symmetry_allows_them": {"Raman": "11A1 + 9B1 + 11B2", "infrared": "16A2", "Raman and infrared": "29E"}, "mean_electronic_permittivity": 3.22}, "ground_state": {"method": "r²SCAN", "program": "dft", "energy_above_hull_meV_per_atom": 1, "magnetic_order": "none"}, "notes_on_the_results": {"notes": ["In the vibration at 687 cm⁻¹, with the largest move of an atom taken as 0.1 Å, the first-order changes of length include +0.04 to +0.10 Å for Al–O (1.77 to 1.78 Å long) and −0.10 to 0.00 Å for Sr–O (2.46 to 2.86 Å long, and changing most at 2.47).", "For the three strongest lines, the sites with at least 15% of the kinetic energy are: O2 (88%) in the A1 line at 687 cm⁻¹; O1 (37%) and O2 (28%) in the B2 line at 286 cm⁻¹; O2 (37%), Al1 (29%) and O1 (19%) in the E line at 692 cm⁻¹. An element's sites are numbered in the structure's order.", "Polar modes are given at their transverse frequencies, with only the Raman area that is scattered within about 15 cm⁻¹ of those. Their longitudinal and oblique waves scatter at other frequencies, up to 823 cm⁻¹, and are left out of the lines, the total and the shares."]}, "run_times": {"this_property": ["r²SCAN DFPT Γ-point phonons, permittivity and Born charges with their ground state (36 atoms, 16 k-points, further k-points of its own for the field's response): 69 s on 16 vCPUs (AMD EPYC).", "r²SCAN DFPT Raman tensors and χ⁽²⁾ with their ground state (36 atoms, 18 k-points, further k-points of its own for the field's response): 63 s on 16 vCPUs (AMD EPYC).", "Together these used 35 vCPU-minutes."]}}